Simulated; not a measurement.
{"material": "amorphous Si₆₂Ba₃₈ oxide", "nominal_atomic_percent": {"Ba": 14.5, "O": 61.83, "Si": 23.66}, "how_its_cells_were_made": "The learned potential PET-MAD-S 1.6 cooled 6 melts of about 101 atoms (starting temperature 3800 to 4400 K) at 85 to 96 K/ps, with its pressure corrected to DFT's, to 45% of their starting temperature, and then to 300 K in a few ps. VASP, in r²SCAN+rVV10 without spin, then relaxed each glass's atoms and volume at 0 K. Springs kept the hot anions from pairing. So fast a quench leaves more disorder than a real glass has, and the composition may really crystallise or unmix.", "cell": "Number 4 of 6. One cell's values scatter about the glass's.", "atoms_in_the_cell": {"Ba": 15, "O": 63, "Si": 24}, "structure": {"method": "A learned potential's quench, last relaxed in r²SCAN+rVV10 by our DFT code.", "cubic_cell_side_angstrom": 11.753, "positions_angstrom": {"Ba": [[10.29, 9.47, 9.79], [9.1, 7.91, 5.98], [4.49, 0.39, 9.9], [3.64, 6.42, 8.88], [3.05, 3.75, 0.23], [1.6, 8.85, 4.91], [6.41, 8.73, 9.36], [8.76, 0.86, 4.17], [10.64, 6.4, 2.27], [9.27, 5.18, 10.24], [5.94, 9.07, 3.38], [1.7, 3.29, 8.21], [10.28, 3.96, 6.29], [0.71, 11.37, 1.88], [4.36, 5.66, 5.11]], "O": [[11.01, 6.68, 11.53], [3.21, 4.39, 2.84], [8.22, 9.09, 1.49], [4.41, 6.05, 11.23], [4.2, 8.45, 5.5], [8.72, 2.15, 1.45], [3.31, 10.41, 7.14], [0.15, 1.12, 9.3], [5.9, 9.91, 7.09], [9.8, 11.05, 2.29], [7.14, 11.39, 2.14], [3.68, 7.79, 1.44], [6.06, 1.93, 1.4], [3.9, 9.21, 9.42], [0.06, 7.23, 9.24], [4.33, 3.09, 9.64], [2.0, 6.37, 4.23], [0.99, 2.01, 6.17], [5.99, 1.49, 5.09], [5.51, 5.92, 1.84], [0.08, 10.97, 11.16], [10.41, 3.18, 8.74], [4.14, 4.24, 7.3], [5.95, 6.8, 7.58], [10.56, 2.61, 4.15], [11.45, 2.29, 1.72], [1.7, 7.69, 11.35], [6.08, 8.0, 0.43], [1.27, 8.74, 2.13], [5.03, 11.34, 0.49], [2.14, 1.02, 11.04], [7.48, 0.27, 6.87], [6.89, 11.3, 9.67], [9.32, 0.69, 9.43], [4.73, 0.48, 2.98], [7.76, 10.06, 5.17], [7.29, 4.58, 3.2], [7.46, 1.84, 10.93], [6.99, 7.0, 4.21], [1.78, 10.85, 9.16], [4.76, 10.89, 5.03], [8.39, 7.87, 10.85], [10.37, 2.28, 11.17], [1.61, 6.12, 1.63], [11.5, 7.85, 6.63], [3.33, 1.36, 5.13], [9.95, 4.39, 0.97], [1.91, 8.39, 7.9], [8.53, 5.99, 7.79], [7.1, 4.13, 0.56], [8.11, 2.61, 6.15], [1.41, 5.82, 7.42], [1.29, 11.38, 4.68], [1.38, 1.9, 3.53], [5.76, 2.07, 7.67], [6.97, 5.04, 5.87], [8.6, 11.21, 11.63], [6.51, 4.41, 8.51], [0.52, 4.41, 3.19], [8.0, 6.46, 1.33], [9.27, 5.69, 4.56], [8.41, 9.65, 7.75], [1.39, 5.2, 10.41]], "Si": [[10.15, 2.83, 0.91], [5.15, 3.48, 8.3], [2.03, 7.68, 1.21], [1.67, 1.16, 5.0], [7.68, 5.58, 4.48], [7.45, 10.43, 6.71], [1.06, 0.11, 10.28], [7.0, 5.61, 7.46], [4.53, 9.83, 6.24], [4.67, 0.7, 4.59], [0.72, 7.22, 7.72], [7.72, 7.87, 0.52], [8.01, 0.37, 10.37], [6.86, 1.73, 6.51], [7.35, 2.51, 0.64], [1.94, 5.3, 3.06], [5.68, 0.36, 1.67], [0.08, 2.83, 3.24], [0.62, 6.59, 10.7], [8.52, 10.74, 1.43], [4.84, 6.91, 0.71], [2.7, 9.69, 8.5], [10.48, 1.85, 9.6], [6.98, 5.24, 1.76]]}}, "density": {"method": "The volume that VASP's r²SCAN+rVV10 gave after the learned potential's quench.", "known_error": "It was 4% from the measured density (root mean square) in 45 oxide glasses and dense films.", "g_per_cm3": 3.83}, "thermal_conductivity": {"method": "Calculated by the harmonic theory of Allen and Feldman, in r²SCAN+rVV10 without spin, by our plane-wave PAW DFT code. That relaxed the cell's atoms again at its volume, to 0.003 eV/Å, and found its force constants by perturbation theory, at 500 eV and Γ. They were interpolated to 4×4×4 wavevectors, with the long-ranged forces of the Born charges. A mode's diffusivity sums its couplings to the others by the heat flux, and we gave that sum's delta function a Gaussian's standard deviation of 1.2 meV, which is four spacings of the lower half of the modes. The modes have Bose–Einstein statistics, and the structure is frozen at every temperature. Anharmonicity, the long free paths of sound waves, any electrons' heat and a film's interfaces are left out.", "known_error": "It usually reads low, and it failed its check on films. For about 55 bulk oxide glasses at room temperature, it gave a median 0.8 of the measured value, and 0.65 to 1.1 for eight in ten. About a quarter of those were measured as diffusivities, which we multiplied by our own heat capacities. For 19 oxide and nitride films the median was 0.8 too, but that range was 0.5 to 1.6, and it predicted the changes between one laboratory's films no better than assuming none. In–Zn and In–Ga–Zn oxides read 0.45 to 0.75, and no oxide of Hf or Zr could be checked. Other temperatures are nearly unchecked, and the cold values can be much lower still, as Si₃N₄'s was at 100 K.", "at_300_k_w_per_m_k": 0.504, "along_x_y_and_z_at_300_k_w_per_m_k": [0.482, 0.547, 0.483], "by_temperature_w_per_m_k": {"100 K": 0.305, "150 K": 0.382, "200 K": 0.435, "250 K": 0.474, "300 K": 0.504, "400 K": 0.547, "500 K": 0.574, "600 K": 0.592}}, "dielectric_response": {"method": "Perturbation theory in r²SCAN+rVV10 by our DFT code, on a shifted 2×2×2 mesh, with the ions' part from the harmonic modes at Γ. One soft mode can dominate that part in a cell.", "known_error": "These weren't themselves checked against measurements. In 356 oxide cells both constants were a median 2% above those of a method in VASP, whose static constant erred by about 25% against measured oxides. That one was 1.6 to 1.8 times too high for five of nine films with much La or Zr, and only 0.4 to 0.6 of the four highest measured constants, those of Nb₂O₅, SrTa₂O₆, LaLuO₃ and a bismuth borate.", "electronic_dielectric_constant": 2.68, "static_dielectric_constant": 8.77, "mean_born_charges_e": {"Ba": 2.62, "O": -1.8, "Si": 3.1}}, "run_times": ["r²SCAN+rVV10 relaxation, perturbation theory with a field and Allen–Feldman sums in our DFT code (102 atoms): 570 s on 16 vCPUs (AMD EPYC)."]}